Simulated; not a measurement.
{"formula": "PON", "space_group": "Cc", "property": "relaxed structure and formation energy", "method": {"name": "r²SCAN", "program": "dft", "known_error": "On oxides and halides in our tests, it missed measured formation enthalpies by 0.07 eV per atom and volumes by 1% on average. Its competing phases and elements may have used any of our builds. Put on one zero, their energies agreed within 0.13 meV per atom in nine of ten, but about one magnetic run in fifty ended in another state."}, "notes": ["The hull is built from a list of measured and predicted phases of these elements, in the same method. Most of those were relaxed by a learned potential and then loosely by DFT, which in a few left the potential's cell as it was.", "A label such as P1 counts that element's sites, in the structure's order.", "The formation energy is relative to black P (measured enthalpies usually start from red P or else from white P, which lies higher), O₂ molecules and N₂ molecules.", "The gap in r²SCAN is typically 20 to 30% too narrow, by our tests."], "values": {"formation_energy_eV_per_atom": -1.259, "energy_above_hull_meV_per_atom": 24, "cohesive_energy_eV_per_atom": 4.93, "band_gap_eV": 5.79, "gap_is_direct": false, "least_direct_gap_eV": 5.92, "density_g_per_cm3": 2.92, "volume_Å3_per_atom": 11.55, "magnetic_order": "none", "dimensions_of_bonding": 3, "is_polar": true, "nearest_neighbours_Å": {"P–N": 1.55, "P–O": 1.59}, "neighbours": {"P1, P2 and P3": "2 N at 1.55 to 1.56 Å and 2 O at 1.59 to 1.61 Å", "O1, O2 and O3": "2 P at 1.59 to 1.61 Å (132 to 141° apart)", "N1, N2 and N3": "2 P at 1.55 to 1.56 Å (141 to 146° apart)"}, "lowest_mixture_of_other_formulas": [{"formula": "P4ON6", "space_group": "Pnnm", "share_of_atoms": 0.611, "formation_energy_eV_per_atom": -0.661, "structure_is_from": "the Materials Project"}, {"formula": "P2O5", "space_group": "Pnma", "share_of_atoms": 0.389, "formation_energy_eV_per_atom": -2.118, "structure_is_from": "the Materials Project"}], "energy_above_that_mixture_meV_per_atom": -32}, "measured": ["Measured on PNO (alloy, I-42d): formation enthalpy -371.7 kJ/mol (298 K, high-temperature solution calorimetry in sodium molybdate melt)."], "structure": {"cell": {"a": 13.091, "b": 4.761, "c": 8.366, "beta": 127.1}, "sites": [["P", "4a", 0, 0.0542, 0], ["P", "4a", 0.1648, 0.2301, 0.4216], ["P", "4a", 0.3358, 0.2571, 0.0776], ["O", "4a", 0.1024, 0.1751, 0.5358], ["O", "4a", 0.2148, 0.4576, 0.9992], ["O", "4a", 0.3859, 0.3584, 0.9549], ["N", "4a", 0.0589, 0.2383, 0.1901], ["N", "4a", 0.2839, 0.0443, 0.5039], ["N", "4a", 0.4456, 0.2821, 0.3043]], "relaxed_in": "r²SCAN", "before_relaxation": {"source": "a calculated one from the Alexandria database", "space_group": "Cc", "cell": {"a": 13.336, "b": 4.863, "c": 8.549, "beta": 127.74}, "sites": [["P", "4a", 0, 0.0352, 0], ["P", "4a", 0.1653, 0.2217, 0.4199], ["P", "4a", 0.3351, 0.2638, 0.0804], ["O", "4a", 0.0993, 0.1911, 0.5279], ["O", "4a", 0.2133, 0.4658, 0.984], ["O", "4a", 0.3899, 0.3386, 0.9628], ["N", "4a", 0.0626, 0.2158, 0.1893], ["N", "4a", 0.2845, 0.0357, 0.5189], ["N", "4a", 0.4407, 0.3029, 0.3053]]}}, "notes_on_the_results": {"notes": ["DFT reaches this structure both by itself and after a learned potential has taken the relaxation's first steps. No distortion of lower symmetry was looked for, except any that an order of spins or orbitals brings, so the crystal may be unstable against one.", "Through its 2 O and 2 N, each P shares corners with 4 P (P–N/O–P 132 to 146°).", "The crystal lies 24 meV per atom above another structure of this formula, one from the Materials Project in space group I2_12_12_1. That structure has a formation energy of −1.284 eV per atom and 12.4 Å³ per atom, and is listed with 6 atoms in its primitive cell. On its own mesh of k-points, that structure's gap is 5.8 eV in r²SCAN.", "No moments survive from a start with parallel spins.", "The band gap is indirect, from the zone-boundary point k = (1, 0, 0) to Γ. The least direct gap lies at Γ. Here k is in the reciprocal axes of the conventional cell."]}, "run_times": {"relaxation_and_ground_state": ["The learned potential PET-MAD, first guess at the structure, which DFT may not use (18 atoms): 15 s on 4 vCPUs (Intel Xeon).", "r²SCAN single point, 2 runs (18 atoms, 45 k-points, spin-polarised): 23 to 32 s each on 4 vCPUs (Intel Xeon).", "r²SCAN single point (18 atoms, 192 k-points): 6 s on 16 vCPUs (AMD EPYC).", "r²SCAN relaxation, 2 runs (18 atoms): 5 s (36 k-points, 6 steps) and 8 s (45 k-points, 7 steps) on 16 vCPUs (AMD EPYC).", "r²SCAN single point with band energies (18 atoms, 45 k-points, bands at 105 k-points): 8 s on 16 vCPUs (AMD EPYC).", "r²SCAN single point with band energies (18 atoms, 45 k-points, bands at 10 k-points): 21 s on 4 vCPUs (Intel Xeon).", "Together these used 13 vCPU-minutes."]}}